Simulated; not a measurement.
{"formula": "In2HfF6", "space_group": "P-3m1", "property": "refractive index and optical absorption", "method": {"name": "r²SCAN+rVV10 by independent particles, moved to HSE06's gap, without excitons, local fields, phonons or spin–orbit coupling", "program": "dft", "known_error": "In our tests on 54 crystals with direct gaps over 1.2 eV, it missed the refractive index measured below the gap by 3% on average, while Abbe numbers were about a quarter too high, and absorption near the edge was often only half the measured."}, "notes": ["Local fields would lower the index and the absorption most for light polarised perpendicular to its layers. In our tests on four layered semiconductors, that index less the one within the layers was 0.2 to 0.6 too high, so a large birefringence may be half the real one, and a small one many times too small or of the wrong sign.", "The onsets share the error of HSE06's gap. In our tests on 31 oxides and halides of Zn, Cd, Ga, In, Ge, Sn or Sb, HSE06's gap was nearly always narrower than the measured one, by 0.55 eV on average."], "caution": "Some of these results are doubtful; see the notes after them.", "values": {"refractive_index_at_long_wavelengths": 1.97, "electronic_permittivity": 3.89, "refractive_index_at_589_nm": 2.25, "refractive_index_at_589_nm_by_polarisation": {"across c": 2.49, "along c": 1.69}, "birefringence_at_long_wavelengths": 0.452, "birefringence_at_589_nm": 0.793, "abbe_number": null, "onset_of_direct_absorption_at_1_per_μm_eV": 2.59, "onset_above_band_gap_eV": 1.18, "onset_of_direct_absorption_at_10_per_μm_eV": 2.68, "direct_absorption_at_589_nm_per_μm": 0, "efficiency_of_an_ideal_solar_cell_0.5_μm_thick_by_direct_absorption_percent": 5.0}, "structure": {"cell": {"a": 5.722, "c": 6.369}, "sites": [["In", "2d", "1/3", "2/3", 0.4284], ["Hf", "1a", 0, 0, 0], ["F", "6i", 0.1637, 0.8363, 0.1833]], "relaxed_in": "r²SCAN+rVV10", "starting_structure": "a calculated one, made by putting other elements into a structure from the Materials Project or the Crystallography Open Database and relaxing it with the learned potential PET-OMat"}, "ground_state": {"method": "r²SCAN+rVV10", "program": "dft", "energy_above_hull_meV_per_atom": 66, "magnetic_order": "none"}, "notes_on_the_results": {"notes": ["Every transition is moved up by 0.35 eV, which makes the least direct gap 2.59 eV, as in HSE06. The band gap in HSE06 is 1.40 eV, and without phonons nothing is absorbed between the two.", "The transition across r²SCAN+rVV10's least direct gap, at Γ, is allowed: its Kane energy 2|p|²/m is 8.92 eV, as a mean over polarisations (13 across c and 0.00 along c). That is summed over the 2 transitions within about 0.03 eV of the lowest.", "Some polarisation reaches 1 per μm at 2.59 eV, and at 3.86 eV all of them do, a spread of 1.27 eV. By axis, it is first reached at 2.59 eV across c and 3.86 eV along c.", "Up to 10 eV, the mean ε₂, smoothed, has peaks of 6.8 at 3.8 eV, 3.9 at 7.4 eV and 3.7 at 9.8 eV.", "The mean index rises by 0.5286 from 656 to 486 nm, for an Abbe number of 2.4, which doesn't count, since the crystal absorbs at or near those wavelengths.", "Sunlight (AM1.5G) offers 32.7 mA/cm² above the band gap of 1.40 eV, of which a film 500 nm thick on a mirror, with no reflection at its front, absorbs 5.2 by direct transitions. With only the radiative loss of a perfect absorber with that gap, a film's efficiency would be 5.0%. With so indirect a gap a real film also absorbs with a phonon's help, as silicon does, and could be far more efficient.", "Spin–orbit coupling, which is left out, narrows the least direct gap by 0.15 eV, and may move the onsets by as much.", "The remaining notes are on the crystal's structure and ground state.", "At its size, the gap in r²SCAN+rVV10 is typically 20 to 40% too narrow, by our tests, and can be under half the real one."]}, "run_times": {"this_property": ["HSE06 single point with band energies (9 atoms, 5×5×5 k-mesh, bands at 3 k-points): 23 s on 16 vCPUs (AMD EPYC).", "r²SCAN+rVV10 single point with independent-particle optics, 2 runs (9 atoms, 5×5×5 k-mesh): 16 s (1 k-point for the optics, 20 empty bands) and 3.6 min (41 empty bands) on 4 vCPUs (AMD EPYC).", "Together these used 22 vCPU-minutes."]}}